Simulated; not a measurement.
{"formula": "Ba2BeNpS5", "space_group": "Cmc2_1", "property": "orbital make-up of the electronic states", "method": {"name": "r²SCAN+rVV10, with Löwdin's projections of the states", "program": "our DFT code", "known_error": "In our tests on 61 crystals, our DFT code and VASP agreed within 0.05 eV on a centre and 1 point on a share nine times in ten, but another choice of orbitals often changes a share by 10 to 60% of itself, and typically moves a centre by 0.1 eV, or by 0.3 for an early metal's d and 0.7 for a metal's p."}, "notes": ["Our DFT code projects the states on free atoms' orbitals, made orthogonal by Löwdin's method, and our own script averages over energy, so counts and shares are approximate.", "A shell's centre is the mean energy of the middle 80% of its filled states, over all its element's atoms, and its marks are the means around their 10% and 90% points. Its count includes its share of the bonds, so a formally empty shell has one too.", "Energies are from the valence-band top, and states are counted down to −12 eV, or −17 for Ba 5p, Np 6d and S 3p. A shell may have gaps between its marks, so its centre is a mean and needn't be a level. Weight in a distant band can pull a mark far out, and the centre too.", "In reality the 5f states of Np are much changed by spin–orbit coupling and by correlation, which are left out, so their figures are only a rough guide.", "The shares of the highest filled and the lowest empty state are means over any states that are degenerate with them. Those within 0.3 eV can differ, since a flatter band nearby can outweigh that state.", "The rest of the states lies in shells that aren't named, such as most elements' outer s, or in no orbital, as between the atoms. Most metals' empty p shells aren't projected on, so their neighbours' counts and shares take in part of that weight.", "The empty d shell of Ba is projected on for the shares, and not for the counts.", "The d shells of Ba and Np are wide enough to take in part of the neighbours' states, so their weight in the filled states can be too high.", "These states are calculated without spin–orbit coupling, which would split Ba 5p.", "The remaining notes are on the crystal's structure and ground state.", "A partly filled 5f shell has several states in r²SCAN, and a calculation can end in one that is up to 0.1 eV per atom above the lowest, with another gap and another ranking of the magnetic orders.", "The ground state's moments on neptunium are the spins alone, without the orbital moments that spin–orbit coupling brings. The real moments on neptunium, and their order, may be quite different, or they may vanish.", "r²SCAN puts the filled 5f levels of neptunium too high and the empty ones too low, so the real gap may be much wider than r²SCAN's.", "With spin–orbit coupling a gap in r²SCAN+rVV10 is usually too narrow, so it needn't be nearer the real one than the gap without.", "r²SCAN+rVV10 can choose the wrong magnetic order, or give one to a crystal that really has none."], "caution": "The crystal's structure or ground state is in some doubt; see the notes after the results.", "values": {"filled_shells": {"Ba 5p": {"electrons_per_atom": 6.0, "centre_eV": -11.84, "lower_mark_eV": -12.7, "upper_mark_eV": -10.5}, "Np 6d": {"electrons_per_atom": 2.3, "centre_eV": null, "lower_mark_eV": null, "upper_mark_eV": -1.5}, "Np 5f": {"electrons_per_atom": 3.9, "centre_eV": -0.61, "lower_mark_eV": -1.9, "upper_mark_eV": -0.1}, "S 3p": {"electrons_per_atom": 4.8, "centre_eV": -1.83, "lower_mark_eV": -3.5, "upper_mark_eV": -0.6}}, "shares_within_0.3_eV_of_the_valence_band_top_percent": {"Np 5f": 69, "S 3p": 27, "Ba 5d": 2, "Np 6d": 1, "the rest": 2}, "shares_within_0.3_eV_of_the_conduction_band_bottom_percent": {"Np 5f": 80, "S 3p": 13, "Ba 5d": 3, "Np 6d": 2, "the rest": 3}, "shares_of_the_highest_filled_state_percent": {"Np 5f": 56, "S 3p": 40, "Ba 5d": 2, "the rest": 2}, "shares_of_the_lowest_empty_state_percent": {"Np 5f": 83, "S 3p": 6, "Np 6d": 6, "Ba 5d": 3, "the rest": 2}}, "structure": {"cell": {"a": 4.067, "b": 17.366, "c": 12.924}, "sites": [["Ba", "4a", 0, 0.1152, 0], ["Ba", "4a", 0, 0.1234, 0.3526], ["Be", "4a", 0, 0.4419, 0.2763], ["Np", "4a", 0, 0.1901, 0.6643], ["S", "4a", 0, 0.0383, 0.6903], ["S", "4a", 0, 0.3028, 0.0247], ["S", "4a", 0, 0.3185, 0.3083], ["S", "4a", 0, 0.34, 0.6748], ["S", "4a", 0, 0.5001, 0.4115]], "relaxed_in": "r²SCAN+rVV10", "starting_structure": "a calculated one from the Alexandria database"}, "ground_state": {"method": "r²SCAN+rVV10", "program": "our DFT code", "energy_above_hull_meV_per_atom": 43, "magnetic_order": "antiferromagnetic"}, "notes_on_the_results": {"notes": ["Part of Np 6d lies far down, among the s bands, which pull its lower mark down to −12.1 eV, and can pull its centre too, which comes out at −4.15 eV, so neither is given as a value.", "The highest energy at which Ba 5p holds most of the states is −11.57 eV, with no empty range between that and the next filled states.", "The remaining notes are on the crystal's structure and ground state.", "The ground state's band edges weren't searched for again with spin–orbit coupling, so its gap with that may be too wide."]}, "run_times": {"this_property": ["Our DFT code, r²SCAN+rVV10 single point with density of states, 2 runs (36 atoms, 36 k-points, 245-point k-mesh for the density of states, spin-polarised): 12 to 21 min each on 16 vCPUs (Intel Xeon).", "Of these, the runs added for the analysis of the shells (methods run: r²SCAN+rVV10) used 5.6 vCPU-hours.", "Of these, the runs added for the analysis of the band edges (methods run: r²SCAN+rVV10) used 3.3 vCPU-hours.", "A calculation may also rest on runs that weren't added for it."]}}